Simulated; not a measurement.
{"formula": "Ni2Rh4GaAl", "space_group": "P4/mmm", "property": "magnetic moments under pressure", "method": {"name": "r²SCAN, from cells of slightly less and more volume with the shape and atoms relaxed, at 0 K", "program": "dft", "known_error": "In our tests of r²SCAN on three strongly magnetic metals, the net moment's fall with pressure was within 12% of the measured one in two of them, but three times too small in YFe₂, and in 29 crystals whose d ln m/d ln V was 1 or more, another meta-GGA found no magnetic order in half, and typically differed by a factor of two in the rest."}, "notes": ["The remaining notes are on the crystal's structure and ground state.", "r²SCAN can give a metal moments that are too large, or that the real one lacks, and can choose the wrong order."], "caution": "Some of these results are doubtful; see the notes after them.", "values": {"log_moment_slope_with_log_volume": 0.55, "hydrostatic_bulk_modulus_GPa": 222}, "structure": {"cell": {"a": 4.18, "c": 5.917}, "sites": [["Ni", "1a", 0, 0, 0], ["Ni", "1d", 0.5, 0.5, 0.5], ["Rh", "4i", 0, 0.5, 0.2489], ["Ga", "1b", 0, 0, 0.5], ["Al", "1c", 0.5, 0.5, 0]], "relaxed_in": "r²SCAN", "starting_structure": "a calculated one from the Open Quantum Materials Database"}, "ground_state": {"method": "r²SCAN", "program": "dft", "energy_above_hull_meV_per_atom": 10, "magnetic_order": "ferromagnetic"}, "notes_on_the_results": {"notes": ["With 2% less and more volume (steps of 0.02 in ln V), and the shape and atoms relaxed, in the same magnetic order, the pressure changes by +4.66 and −4.23 GPa, which is a bulk modulus of 222 GPa. Each 1% of volume changes a by 0.33% and c by 0.33%.", "The integral of the spin density's size, which is 0.61 μB per atom, changes by −1.10% when squeezed and by +1.11% when stretched, so d ln m/d ln V is 0.55. The net moment changes by −0.027 and +0.028 μB per formula unit.", "Its elastic constants didn't settle whether the structure is mechanically stable, and these results are for it with its symmetry kept."]}, "run_times": {"this_property": ["r²SCAN relaxation in a fixed cell, 7 runs (8 atoms, 864 k-points, spin-polarised): from 7 s (1 step) to 44 s (3 steps) on 16 vCPUs, summing to 2.1 min."]}}